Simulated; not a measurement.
{"material": "amorphous Hf₉₅Si₅ oxynitride with 50% N", "nominal_atomic_percent": {"Hf": 36.54, "N": 30.77, "O": 30.77, "Si": 1.92}, "how_its_cells_were_made": "The learned potential PET-MAD-S 1.6 cooled 6 melts of about 104 atoms (starting temperature 4300 to 4500 K) at 94 to 300 K/ps, with its pressure corrected to DFT's, to 45% of their starting temperature, and then to 300 K in a few ps. VASP, in r²SCAN+rVV10 without spin, then relaxed each glass's atoms and volume at 0 K. Springs kept the hot anions from pairing. So fast a quench leaves more disorder than a real glass has, and the composition may really crystallise or unmix.", "cell": "Number 1 of 6. One cell's values scatter about the glass's.", "atoms_in_the_cell": {"Hf": 38, "N": 32, "O": 32, "Si": 2}, "structure": {"method": "A learned potential's quench, last relaxed in r²SCAN+rVV10 by our DFT code.", "cubic_cell_side_angstrom": 10.932, "positions_angstrom": {"Hf": [[10.1, 8.72, 0.76], [9.6, 6.85, 4.21], [6.6, 6.24, 9.66], [4.36, 6.19, 4.9], [6.98, 3.16, 0.95], [8.18, 0.68, 2.75], [9.78, 4.44, 6.26], [6.79, 9.07, 0.97], [8.6, 1.59, 5.99], [6.21, 8.58, 4.11], [5.76, 3.59, 7.52], [7.31, 6.68, 6.56], [4.88, 0.89, 2.12], [3.64, 8.87, 1.91], [3.11, 1.08, 7.96], [3.54, 3.2, 3.72], [4.88, 8.96, 7.23], [8.22, 9.02, 8.83], [8.83, 3.16, 9.39], [5.89, 0.82, 9.52], [7.05, 3.98, 4.42], [3.05, 7.02, 9.69], [1.04, 1.86, 5.61], [2.2, 10.66, 10.76], [10.07, 0.76, 0.36], [0.85, 6.07, 1.71], [10.14, 6.12, 9.33], [1.42, 5.25, 4.77], [1.7, 4.04, 8.07], [9.42, 9.63, 5.75], [2.12, 3.25, 0.77], [5.82, 0.65, 5.56], [10.74, 0.14, 8.1], [10.03, 3.3, 2.67], [1.43, 7.68, 7.04], [1.22, 0.53, 2.57], [8.19, 6.13, 1.35], [4.5, 5.89, 1.75]], "N": [[3.16, 8.33, 7.98], [5.19, 0.23, 7.58], [1.52, 6.16, 8.44], [4.74, 9.79, 5.24], [10.45, 0.63, 5.99], [10.82, 5.16, 3.49], [4.55, 7.35, 3.23], [9.88, 1.45, 9.4], [7.7, 0.05, 4.72], [4.32, 1.23, 4.12], [10.14, 1.12, 2.74], [1.62, 2.4, 3.6], [9.15, 2.99, 4.64], [2.33, 7.21, 5.16], [1.16, 1.5, 0.63], [8.56, 10.11, 1.39], [0.8, 3.86, 6.11], [6.71, 2.73, 9.33], [8.81, 2.39, 0.89], [8.54, 10.42, 7.43], [5.61, 9.91, 2.44], [8.62, 5.11, 10.45], [8.31, 5.47, 5.19], [6.55, 2.52, 5.93], [2.34, 9.88, 3.79], [5.57, 7.51, 5.85], [2.6, 0.57, 6.06], [3.22, 10.9, 1.59], [8.88, 7.12, 8.13], [9.84, 7.06, 2.09], [8.14, 8.14, 5.12], [0.53, 10.05, 1.14]], "O": [[3.9, 0.8, 9.9], [0.36, 4.18, 1.11], [10.49, 4.33, 8.47], [5.25, 4.7, 3.41], [6.69, 2.27, 2.86], [0.24, 7.07, 10.81], [3.78, 3.07, 7.7], [1.8, 7.73, 2.53], [4.65, 5.93, 9.31], [6.18, 5.2, 0.69], [2.79, 8.72, 10.93], [2.59, 5.02, 2.88], [3.29, 4.43, 5.32], [10.83, 6.33, 5.91], [7.15, 7.56, 2.44], [6.77, 10.01, 10.03], [0.0, 8.55, 4.41], [6.37, 7.96, 8.35], [8.12, 4.43, 2.48], [9.89, 9.68, 9.83], [5.02, 7.67, 0.64], [0.05, 9.12, 7.13], [6.16, 1.29, 0.61], [6.97, 5.17, 8.07], [5.84, 4.98, 5.91], [7.87, 7.65, 10.78], [8.7, 3.08, 7.35], [2.77, 5.88, 0.57], [3.98, 2.92, 1.7], [1.67, 10.7, 8.83], [1.22, 1.99, 7.76], [2.32, 3.56, 9.85]], "Si": [[3.4, 10.75, 4.79], [1.62, 8.36, 4.05]]}}, "density": {"method": "The volume that VASP's r²SCAN+rVV10 gave after the learned potential's quench.", "known_error": "It was 4% from the measured density (root mean square) in 45 oxide glasses and dense films.", "g_per_cm3": 9.91}, "thermal_conductivity": {"method": "Calculated by the harmonic theory of Allen and Feldman, in r²SCAN+rVV10 without spin, by our plane-wave PAW DFT code. That relaxed the cell's atoms again at its volume, to 0.003 eV/Å, and found its force constants by perturbation theory, at 500 eV and Γ. They were interpolated to 4×4×4 wavevectors, with the long-ranged forces of the Born charges. A mode's diffusivity sums its couplings to the others by the heat flux, and we gave that sum's delta function a Gaussian's standard deviation of 1.1 meV, which is four spacings of the lower half of the modes. The modes have Bose–Einstein statistics, and the structure is frozen at every temperature. Anharmonicity, the long free paths of sound waves, any electrons' heat and a film's interfaces are left out.", "known_error": "It usually reads low, and it failed its check on films. For about 55 bulk oxide glasses at room temperature, it gave a median 0.8 of the measured value, and 0.65 to 1.1 for eight in ten. About a quarter of those were measured as diffusivities, which we multiplied by our own heat capacities. For 19 oxide and nitride films the median was 0.8 too, but that range was 0.5 to 1.6, and it predicted the changes between one laboratory's films no better than assuming none. In–Zn and In–Ga–Zn oxides read 0.45 to 0.75, and no oxide of Hf or Zr could be checked. Other temperatures are nearly unchecked, and the cold values can be much lower still, as Si₃N₄'s was at 100 K.", "at_300_k_w_per_m_k": 0.81, "along_x_y_and_z_at_300_k_w_per_m_k": [0.768, 0.866, 0.797], "by_temperature_w_per_m_k": {"100 K": 0.397, "150 K": 0.543, "200 K": 0.66, "250 K": 0.747, "300 K": 0.81, "400 K": 0.891, "500 K": 0.936, "600 K": 0.963}}, "dielectric_response": {"method": "Perturbation theory in r²SCAN+rVV10 by our DFT code, on a shifted 2×2×2 mesh, with the ions' part from the harmonic modes at Γ. One soft mode can dominate that part in a cell.", "known_error": "These weren't themselves checked against measurements. In 356 oxide cells both constants were a median 2% above those of a method in VASP, whose static constant erred by about 25% against measured oxides. That one was 1.6 to 1.8 times too high for five of nine films with much La or Zr, and only 0.4 to 0.6 of the four highest measured constants, those of Nb₂O₅, SrTa₂O₆, LaLuO₃ and a bismuth borate.", "electronic_dielectric_constant": 5.98, "static_dielectric_constant": 25.2, "mean_born_charges_e": {"Hf": 4.87, "N": -3.27, "O": -2.73, "Si": 3.45}}, "notes_on_the_results": {"remarks": ["1 of the 6 melts showed Bragg peaks at first, and ended amorphous only when cooled again, faster."]}, "run_times": ["r²SCAN+rVV10 relaxation, perturbation theory with a field and Allen–Feldman sums in our DFT code (104 atoms): 1,358 s on 16 vCPUs (AMD EPYC)."]}